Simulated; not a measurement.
{"subject": "Diffusion of one F adatom on bare α-quartz SiO₂(0001), closed by siloxane bridges", "series": ["Adatoms on bare α-quartz SiO₂(0001), closed by siloxane bridges, in which the adatom changes", "F adatoms on bare faces of compounds and semiconductors, in which the substrate changes"], "substrate": "The cell has H₁₄O₇₇Si₃₅ and one adatom, in 12.88 × 12.88 Å at 120°, and is 23.4 Å high. The slab was cut from the bulk crystal, with five planes of Si. Its lowest layers are held at the bulk's places, and their cut bonds are capped with OH. Its top was annealed with the learned potential PET-MAD-S 1.6, and r²SCAN+rVV10 then chose among several forms. Its lattice constants are r²SCAN+rVV10's. Its highest filled level lies at its back. The clean slab was relaxed in each semilocal method, also from one random shake, which found nothing lower by over 0.02 eV.", "method": {"r²SCAN+rVV10": "Plane-wave PAW in the DFT code, with a cutoff of 570 eV (the middle of a smooth one), 2 × 2 k-points centred on Γ, Gaussian smearing of 0.01 eV extrapolated to zero, and a dipole correction. Spin is collinear, with a free moment. Each site and saddle is converged to 0.03 eV/Å on DFT's own forces, and each saddle's DFT curvature along its path is negative or nearly zero, unless a doubt says otherwise. Forces had an SCF tolerance of 1e-6 eV an atom, which is looser than the default. Each energy had the default, and the program's search for lower electronic states.", "rev-vdW-DF2": "Converged in the same way in the same cell, with a cutoff of 510 eV. Its points began at r²SCAN+rVV10's, and it had no search of its own for other sites or paths.", "PBEsol": "Converged in the same way in the same cell, with a cutoff of 510 eV. Its points began at r²SCAN+rVV10's, and it had no search of its own for other sites or paths.", "HSE06+D3(BJ)": "Single points on r²SCAN+rVV10's structures, at 510 eV, with the search for lower electronic states. D3 has its published weights, under which its coefficients can jump along a path, so the barriers are HSE06's without it. Only each route's highest saddle was repeated.", "search": "The learned potential PET-MAD-S v1.6.0, corrected to this case's 225 r²SCAN+rVV10 points, proposed the structures. From 18 unlike places it found 15 sites and traced 51 paths between sites. Exchange with the surface's atoms isn't covered. Every energy here is DFT's, but which sites a saddle joins, and the stability of each point in other directions, rest on that corrected potential. Routes that stop at a minimum beneath the surface weren't sought.", "left_out": "The energies have no zero-point or thermal part, and no spin–orbit coupling. The cell is neutral, and the surface has no defects but those named."}, "known_errors": ["Against 87 measured barriers on flat faces, mostly of metals, r²SCAN+rVV10's median error is 26% (0.08 eV), more often too high than too low, which misses our mark of 20%. Between cases that share an adatom or a substrate and differ by over 0.1 eV, it has the right order in 169 of 186 pairs, with a mean error of 47% of the mean difference. The measurements have errors too, and those of different laboratories sometimes differ severalfold. Only 9 of them aren't on metals (Ge(001), Si(001), TiO2(110), graphene), and there the median error is 31% (0.09 eV), or 26% in PBEsol.", "Against 26 measured adsorption energies of metal atoms, nearly all on metals, r²SCAN+rVV10's median error is 26% (0.53 eV; always guessing the measured median gives 15%), and it binds too strongly in 21. That misses our mark of 10%.", "A harder search from other starts, begun on another potential, was made for 19 random cases of this sort (4 slower ones, on the less symmetric faces above all, had not ended, and may do worse). It changed 1 of 18 barriers by over 0.03 eV (+0.12 eV), and 3 more had a value in only one of the searches. Rearranged structures are only met by chance, and it met one over 0.1 eV below the usual search's lowest in 4 of those cases. In one its lowest site was 0.1 eV (3%) lower.", "Thicker or wider slabs of this sort weren't tried with an adatom."], "meanings": "An adsorption energy is from the clean slab and the free atom, and is negative where the atom binds. A barrier for hopping is the highest saddle on the lowest route that was found from the adatom's lowest site to a copy of it, less that site's energy. A structure counts as rearranged, and not as a site, if an atom of the slab has left its place, or if the adatom lies over 2 Å below where it would touch the slab from above (by covalent radii).", "doubts": ["Some of these results are doubtful; see the notes after them."], "energies_eV": {"adsorption energy": {"r²SCAN+rVV10": -1.788, "rev-vdW-DF2": -1.973, "PBEsol": -1.917, "HSE06+D3(BJ)": -1.527}, "adsorption energy in the rearranged structure": {"r²SCAN+rVV10": -2.11}}, "not_found": ["r²SCAN+rVV10 has no barrier for hopping in the easiest direction, as its search ended with no route whose site and highest saddle it had both matched to converged ones."], "agreement_between_methods": ["The adsorption energy spans 0.446 eV among these 4 methods, or 25% of their mean size.", "They agree on the sign of each energy that more than one of them gives."], "sites_and_saddles_in_r²SCAN+rVV10": {"lowest site": {"nearest_neighbours_A": "1 Si at 1.57", "height_over_the_clean_slab's_outermost_atom_A": 2.21, "most_displaced_atom_of_the_slab": "Si, by 1.36 Å, with its neighbours 1 F at 1.57, 2 O at 1.60, 1 O at 1.61 Å", "adatom's_Bader_charge_e": -0.86, "adatom's_Hirshfeld_moment_muB": 0.0, "cell's_moment_muB": 1.0, "highest_filled_and_lowest_empty_level_at_the_sampled_k_points_from_the_vacuum_eV": {"r²SCAN+rVV10": [-8.4, -6.32], "HSE06+D3(BJ)": [-9.43, -5.72]}, "atoms_around_the_adatom_A": "F 0.00 0.00 0.00; Si -0.47 0.03 -1.49; O -2.06 0.23 -1.56; O 0.31 1.17 -2.29; O -0.17 -1.38 -2.23; O 2.46 -1.24 -2.22; Si 1.17 -2.01 -2.84; Si 0.29 2.69 -2.80; Si -3.08 -0.42 -2.63"}, "rearranged structure": {"energy_over_the_lowest_site_eV": -0.321, "nearest_neighbours_A": "1 Si at 1.56", "height_over_the_clean_slab's_outermost_atom_A": 2.27, "most_displaced_atom_of_the_slab": "Si, by 1.43 Å, with its neighbours 1 F at 1.56, 1 O at 1.60, 2 O at 1.61 Å", "adatom's_Bader_charge_e": -0.86, "adatom's_Hirshfeld_moment_muB": 0.0, "cell's_moment_muB": 1.0, "highest_filled_and_lowest_empty_level_at_the_sampled_k_points_from_the_vacuum_eV": {"r²SCAN+rVV10": [-8.49, -6.54]}, "atoms_around_the_adatom_A": "F 0.00 0.00 0.00; Si 0.30 0.35 -1.50; O -0.91 1.20 -2.10; O 1.68 1.18 -1.60; O 0.46 -0.99 -2.38; O -2.04 -1.85 -2.27; Si -0.57 -2.11 -2.89; Si 2.82 0.96 -2.72; Si -1.40 2.52 -2.85"}}, "clean_surface": {"band_edges_on_a_Γ_centred_3x3_mesh_from_the_vacuum_eV": {"r²SCAN+rVV10": [-8.75, -2.25], "HSE06+D3(BJ)": [-9.68, -1.99]}, "the_same_at_the_k_points_of_the_adatom's_runs,_which_can_miss_the_edges": {"r²SCAN+rVV10": [-8.75, -2.25], "HSE06+D3(BJ)": [-9.68, -1.99]}}, "free_atom": {"moment_muB": {"r²SCAN+rVV10": 1.0, "rev-vdW-DF2": 1.0, "PBEsol": 1.0, "HSE06+D3(BJ)": 1.0}}, "notes_on_the_results": {"doubts": ["The search met a structure in which the atom has gone beneath the surface, or displaced or reacted with its atoms, and which is 0.32 eV lower in r²SCAN+rVV10. So any barriers are those of a metastable adatom, and the barrier to that structure, which wasn't calculated, may be lower."]}, "run_times": ["r²SCAN+rVV10 relaxation of a clean slab (126 atoms): 133 s on 16 vCPUs (AMD EPYC).", "search for sites and paths on the learned potential PET-MAD-S v1.6.0 (127 atoms): 4,634 s on 16 vCPUs (AMD EPYC).", "r²SCAN+rVV10 single points that steer the search in the DFT code, 45 runs (127 atoms): 78 to 2,398 s each on 16 vCPUs (AMD EPYC, AMD EPYC 9755, Intel Xeon, Intel Xeon 6975P-C, Intel Xeon Platinum 8375C, Intel Xeon Platinum 8488C).", "search for sites and paths on the learned potential PET-MAD-S v1.6.0, corrected to the DFT points so far, 5 runs (127 atoms): 9,197 to 21,120 s each on 16 vCPUs (AMD EPYC, Intel Xeon).", "r²SCAN+rVV10 points that settle a minimum, and its search for lower states, in the DFT code, 2 runs (127 atoms): 314 to 1,492 s each on 16 vCPUs (AMD EPYC, Intel Xeon).", "r²SCAN+rVV10 points that settle a saddle, and its search for lower states, in the DFT code, 11 runs (127 atoms): 376 to 2,553 s each on 16 vCPUs (AMD EPYC 9755, Intel Xeon, Intel Xeon 6975P-C).", "r²SCAN+rVV10 points that settle a saddle, and its search for lower states, in the DFT code (127 atoms): 13,084 s on 32 vCPUs (AMD EPYC).", "r²SCAN+rVV10 points that settle a saddle, and its search for lower states, in the DFT code, 5 runs (127 atoms): 865 to 1,436 s each on one H100.", "r²SCAN+rVV10 single point of a clean slab, with the search for lower states, in the DFT code (126 atoms): 94 s on 16 vCPUs (AMD EPYC).", "r²SCAN+rVV10 states of a free atom in the DFT code (1 atoms): 36 s on 8 vCPUs (AMD EPYC).", "r²SCAN+rVV10 single point of a clean slab, for its band edges, in the DFT code (126 atoms): 9 s on one H200.", "rev-vdW-DF2 relaxation of a clean slab, 2 runs (126 atoms): 51 to 111 s each on 16 vCPUs (AMD EPYC).", "rev-vdW-DF2 single point of a clean slab, with the search for lower states, in the DFT code (126 atoms): 117 s on 16 vCPUs (AMD EPYC).", "rev-vdW-DF2 states of a free atom in the DFT code (1 atoms): 24 s on 8 vCPUs (AMD EPYC).", "rev-vdW-DF2 points that settle a minimum, and its search for lower states, in the DFT code (127 atoms): 45 s on one H100.", "PBEsol relaxation of a clean slab, 2 runs (126 atoms): 35 to 86 s each on 16 vCPUs (AMD EPYC).", "PBEsol single point of a clean slab, with the search for lower states, in the DFT code (126 atoms): 106 s on 16 vCPUs (AMD EPYC).", "PBEsol states of a free atom in the DFT code (1 atoms): 11 s on 8 vCPUs (AMD EPYC).", "PBEsol points that settle a minimum, and its search for lower states, in the DFT code (127 atoms): 91 s on one H100.", "HSE06+D3(BJ) single point of a clean slab, with the search for lower states, in the DFT code (126 atoms): 33 s on one H200.", "HSE06+D3(BJ) states of a free atom in the DFT code (1 atoms): 23 s on 8 vCPUs (AMD EPYC).", "HSE06+D3(BJ) single point of a clean slab, for its band edges, in the DFT code (126 atoms): 13 s on one H100.", "HSE06+D3(BJ) single points, with the search for lower states, in the DFT code (127 atoms): 45 s on one H100."]}